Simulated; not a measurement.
{"material": "amorphous Sb₃₈Ge₂₀Te₂₃Se₁₉", "family": "infrared chalcogenide glasses", "design": {"base": "Sb", "second": "Se", "second_percent": 19, "third": "Ge", "third_percent": 20, "fourth": "Te", "fourth_percent": 23}, "nominal_atomic_percent": {"Ge": 20.0, "Sb": 38.0, "Se": 19.0, "Te": 23.0}, "method": "One cell of this glass, which learned potentials quenched from the melt and DFT then relaxed. One cell's values scatter about the glass's. The melts were cooled under a load, which was chosen to bring six trial glasses near their measured densities. So fast a quench leaves more disorder than a real glass has, and the composition may really crystallise or unmix. VASP then calculated the cells in r²SCAN+rVV10 at one k-point, without spin. A cell counts as relaxed if no force is over 0.15 eV/Å. A learned potential proposes how the ions follow a strain or a field, and directions in which it slides are pinned. That can leave one cell's modulus a fifth too high. The moduli are Voigt's averages, an upper bound. Neighbours are counted within 0.4 Å of the sum of their covalent radii but not across four-membered rings, and their means are over the atoms. The mean bond length averages each kind of bond's median. The formation energy is from the elements' crystals and molecules, whose runs had their own cutoff and k-meshes, with no correction. The electrons' responses are plain r²SCAN's. The spectrum is of independent electrons on a finer mesh, with the empty bands raised by HSE06's shift. Tauc's line is fitted where α is 100,000 to 400,000 per cm. The index is at 1550 nm, from that spectrum alone. The index leaves out the defects' absorption, below the Tauc gap or under 0.25 eV in r²SCAN. A nearly gapless cell's index can be a fifth from the others'.", "check_against_measurements": {"summary": "Against measurements on chalcogenide films and glasses, this method's mean error, and its root-mean-square error in a change, were: density 3% low and 4% (32 cases, and 1 with no value); Young's modulus 14% low and 20% (32 cases); index 7% high and 11% (18 cases); dielectric constant κ 4% high and 24% (8 cases, and 2 with no value); Tauc gap 22% low and 29% (27 cases). Over amorphous materials of all sorts, they were 1% high and 2% for 50 bond lengths, and 1% high and 13% for 53 coordination numbers. Between like materials the Tauc gap did no better than predicting no change. There were too few cases to judge dielectric constant κ. No formation energy or thermal conductivity was compared.", "properties": {"density": {"bar": "met", "least_change_taken_as_resolved": "10%"}, "Young's modulus": {"bar": "missed, with an error in a change of 20%, against a bar of 13% and 44% for predicting no change", "least_change_taken_as_resolved": "22%"}, "refractive index": {"bar": "missed, with an error in a change of 11%, against a bar of 3.5% and 22% for predicting no change", "least_change_taken_as_resolved": "13%"}, "mean bond length": {"bar": "missed, with an error in a change of 2.7% among films, against a bar of 2% and 22% for predicting no change", "least_change_taken_as_resolved": "4%"}, "mean coordination number": {"bar": "missed, with an error in a change of 13% (15% among films), against a bar of 10% and 69% for predicting no change", "least_change_taken_as_resolved": "17%"}}, "failed": {"Tauc gap, between like materials": "an error in a change of 29%, against a bar of 9% and 24% for predicting no change"}}, "atoms_in_the_cell": {"Ge": 20, "Sb": 38, "Se": 19, "Te": 23}, "density_g_per_cm3": 5.589, "youngs_modulus_gpa": 24.736, "mean_coordination": 2.84, "mean_bond_length_angstrom": 2.733, "formation_energy_ev_per_atom": -0.002, "static_dielectric_constant": 30.591, "refractive_index": 4.76, "tauc_gap_ev": 0.539, "bulk_modulus_gpa": 18.747, "shear_modulus_gpa": 9.662, "electronic_dielectric_constant": 19.637, "hse06_gap_between_levels_at_gamma_ev": 0.485, "failures": [], "structure_from_the_learned_potential": {"cubic_cell_side_angstrom": 14.539, "positions_angstrom": {"Ge": [[8.435, 13.777, 4.24], [5.83, 5.545, 8.499], [7.389, 0.125, 9.929], [9.126, 7.209, 2.962], [12.481, 7.521, 11.097], [6.437, 3.37, 9.52], [2.645, 3.776, 7.623], [10.088, 9.654, 12.679], [11.896, 0.953, 7.967], [4.663, 6.867, 10.186], [7.679, 6.898, 7.678], [13.245, 11.742, 1.09], [13.227, 4.015, 7.679], [0.599, 3.194, 3.834], [0.742, 5.366, 7.509], [3.113, 6.685, 13.219], [4.236, 2.169, 4.787], [0.403, 10.834, 8.429], [0.397, 7.617, 8.415], [0.872, 9.749, 4.266]], "Sb": [[14.464, 10.057, 13.916], [8.425, 8.378, 9.788], [6.512, 6.785, 3.545], [10.73, 10.992, 1.826], [11.061, 4.938, 8.948], [1.969, 0.596, 14.252], [8.409, 4.291, 0.951], [11.957, 0.645, 5.288], [6.167, 8.768, 1.074], [4.56, 11.345, 4.182], [3.777, 9.392, 10.064], [9.774, 12.715, 8.046], [5.412, 2.77, 1.115], [0.541, 3.607, 13.612], [7.256, 3.679, 12.176], [3.324, 6.275, 2.319], [12.63, 8.357, 7.198], [3.169, 9.391, 13.096], [10.032, 2.21, 9.437], [3.898, 2.287, 9.601], [1.13, 13.655, 4.547], [9.214, 1.49, 0.956], [10.362, 4.84, 2.94], [11.614, 2.854, 12.472], [12.747, 2.925, 0.735], [13.895, 11.479, 11.502], [5.608, 12.946, 13.446], [8.316, 10.324, 5.362], [0.866, 0.671, 11.574], [12.779, 13.984, 12.312], [8.032, 2.687, 7.439], [9.394, 5.184, 6.569], [6.27, 8.365, 5.957], [6.018, 10.083, 12.873], [13.037, 6.829, 4.749], [2.082, 12.673, 10.835], [6.464, 10.581, 9.839], [6.935, 14.323, 7.17]], "Se": [[0.673, 11.768, 2.709], [8.804, 12.684, 10.418], [1.868, 2.221, 5.823], [12.343, 5.409, 1.317], [0.993, 6.039, 5.227], [13.772, 8.51, 2.951], [3.233, 2.967, 2.484], [0.026, 0.86, 3.061], [3.098, 5.369, 11.22], [9.691, 10.139, 7.643], [10.606, 13.205, 3.138], [13.503, 13.995, 0.29], [9.533, 1.432, 4.79], [12.22, 13.269, 8.815], [0.367, 7.922, 10.78], [10.247, 8.664, 4.44], [13.941, 1.974, 8.654], [1.515, 12.971, 8.321], [13.528, 4.58, 11.774]], "Te": [[9.788, 4.994, 12.688], [12.671, 3.394, 5.151], [12.259, 8.321, 13.76], [5.126, 5.791, 0.162], [4.338, 1.783, 13.221], [5.774, 11.607, 6.918], [2.43, 9.025, 7.478], [5.014, 13.455, 10.706], [13.517, 10.816, 6.073], [3.815, 14.064, 3.531], [1.058, 6.187, 0.304], [4.26, 0.514, 7.446], [6.858, 0.324, 2.067], [10.069, 12.074, 13.835], [8.891, 8.091, 0.519], [3.108, 9.057, 1.742], [11.676, 10.131, 10.448], [4.475, 5.079, 6.295], [8.572, 1.117, 12.766], [6.784, 11.219, 2.456], [7.142, 4.007, 3.727], [2.993, 12.452, 14.371], [6.784, 6.889, 11.751]]}}, "structure_relaxed_by_dft": {"cubic_cell_side_angstrom": 14.618, "positions_angstrom": {"Ge": [[8.691, 13.76, 4.204], [5.78, 5.644, 8.647], [7.51, 0.149, 9.805], [9.196, 7.237, 3.039], [12.629, 7.573, 11.116], [6.497, 3.455, 9.551], [2.67, 3.792, 7.659], [10.187, 9.65, 12.79], [11.932, 0.933, 7.985], [4.563, 6.948, 10.338], [7.602, 7.055, 7.809], [13.408, 11.847, 0.976], [13.249, 4.001, 7.797], [0.637, 3.349, 3.911], [0.719, 5.347, 7.588], [3.095, 6.684, 13.433], [4.25, 2.121, 4.766], [0.487, 10.825, 8.317], [0.449, 7.651, 8.411], [0.841, 9.79, 4.32]], "Sb": [[0.031, 10.183, 13.849], [8.287, 8.467, 9.995], [6.508, 6.851, 3.57], [10.958, 11.015, 1.82], [11.059, 4.943, 9.101], [1.94, 0.58, 14.264], [8.358, 4.266, 1.107], [12.15, 0.642, 5.324], [6.056, 8.754, 1.295], [4.548, 11.408, 4.419], [3.552, 9.465, 10.237], [9.804, 12.722, 8.025], [5.408, 2.778, 1.161], [0.472, 3.768, 13.581], [7.246, 3.694, 12.264], [3.574, 6.144, 2.894], [12.692, 8.303, 7.244], [3.426, 9.4, 13.215], [9.983, 2.196, 9.366], [3.981, 2.317, 9.663], [1.079, 13.753, 4.376], [9.339, 1.509, 0.972], [10.468, 4.857, 2.94], [11.542, 2.881, 12.434], [12.756, 3.036, 0.583], [14.048, 11.54, 11.414], [5.619, 13.185, 13.453], [8.343, 10.332, 5.391], [1.04, 0.551, 11.513], [12.985, 14.082, 12.229], [8.01, 2.903, 7.344], [9.442, 5.395, 6.741], [6.202, 8.418, 5.97], [6.205, 10.323, 12.968], [13.071, 6.831, 4.737], [2.253, 12.629, 10.674], [6.292, 10.629, 10.058], [6.982, 14.502, 7.028]], "Se": [[0.736, 11.773, 2.601], [8.852, 12.809, 10.407], [1.9, 2.232, 5.834], [12.234, 5.507, 1.115], [0.919, 5.964, 5.258], [13.855, 8.494, 2.953], [3.185, 2.775, 2.488], [0.056, 0.942, 2.954], [3.128, 5.341, 11.412], [9.687, 10.162, 7.715], [10.851, 13.277, 3.058], [13.584, 14.119, 0.164], [9.725, 1.353, 4.796], [12.272, 13.285, 8.751], [0.454, 7.97, 10.8], [10.359, 8.752, 4.468], [13.95, 1.94, 8.771], [1.651, 12.97, 8.172], [13.502, 4.565, 11.661]], "Te": [[9.74, 5.057, 12.621], [12.774, 3.409, 5.234], [12.464, 8.399, 13.787], [5.011, 5.723, 0.447], [4.315, 1.841, 13.342], [5.918, 11.803, 6.939], [2.386, 8.99, 7.258], [5.001, 13.88, 10.709], [13.441, 10.791, 6.123], [3.839, 14.107, 3.568], [0.933, 6.226, 0.245], [4.288, 0.522, 7.503], [7.101, 0.287, 2.152], [10.179, 12.081, 13.933], [8.874, 8.188, 0.638], [3.21, 8.863, 2.454], [11.752, 10.216, 10.506], [4.504, 5.166, 6.4], [8.59, 1.138, 12.873], [6.706, 11.229, 2.633], [7.153, 3.965, 3.776], [3.032, 12.516, 14.409], [6.705, 6.969, 11.892]]}}, "run_times": ["melt and quench on a learned NEP in LAMMPS, and an anneal on PET-MAD-S 1.6, 6 runs (100 atoms): 840 to 1,222 s each on 4 vCPUs (AMD EPYC, Intel Xeon).", "r²SCAN+rVV10 relaxation in VASP, 6 runs (100 atoms): 525 to 1,964 s each on 16 vCPUs (AMD EPYC).", "r²SCAN response to a field in VASP, 3 runs (100 atoms): 1,780 to 8,132 s each on 16 vCPUs (AMD EPYC, Intel Xeon).", "r²SCAN+rVV10 force constants in VASP, 3 runs (100 atoms): 454 to 710 s each on 16 vCPUs (AMD EPYC, Intel Xeon).", "r²SCAN+rVV10 elastic constants in VASP, 6 runs (100 atoms): 807 to 1,702 s each on 16 vCPUs (AMD EPYC, Intel Xeon).", "HSE06 levels in VASP, 4 runs (100 atoms): 152 to 199 s each on 16 vCPUs (Intel Xeon).", "r²SCAN optical spectrum in VASP, 4 runs (100 atoms): 353 to 640 s each on 16 vCPUs (AMD EPYC, Intel Xeon).", "r²SCAN response to a field in VASP, with no result: 7,525 s on 16 vCPUs (Intel Xeon)."]}